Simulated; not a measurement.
{"formula": "Ni2CuIn", "space_group": "I4/mmm", "property": "orbital make-up of the electronic states", "method": {"name": "r²SCAN, with Löwdin's projections of the states", "program": "our DFT code", "known_error": "In our tests on 61 crystals, our DFT code and VASP agreed within 0.05 eV on a centre and 1 point on a share nine times in ten, but another choice of orbitals often changes a share by 10 to 60% of itself, and typically moves a centre by 0.1 eV, or by 0.3 for an early metal's d and 0.7 for a metal's p."}, "notes": ["Our DFT code projects the states on free atoms' orbitals, made orthogonal by Löwdin's method, and our own script averages over energy, so counts and shares are approximate.", "A shell's centre is the mean energy of the middle 80% of its filled states, over all its element's atoms, and its marks are the means around their 10% and 90% points. Its count includes its share of the bonds, so a formally empty shell has one too.", "Energies are from the Fermi level, and states are counted down to −12 eV, or −17 for In 5s and In 5p. A shell may have gaps between its marks, so its centre is a mean and needn't be a level. Weight in a distant band can pull a mark far out, and the centre too.", "Densities of states are of both spins, and are converged to about 5%, except beside narrow peaks and in dips. Those at the Fermi level are averaged over about 0.1 eV, so beside a steep edge they take in its tail.", "The rest of the states lies in shells that aren't named, such as most elements' outer s, or in no orbital, as between the atoms. Most metals' empty p shells aren't projected on, so their neighbours' counts and shares take in part of that weight.", "These states are calculated without spin–orbit coupling, which would split In 5p."], "caution": "The crystal's structure or ground state is in some doubt; see the notes after the results.", "structure": {"cell": {"a": 3.874, "c": 6.878}, "sites": [["Ni", "4d", 0, 0.5, 0.25], ["Cu", "2a", 0, 0, 0], ["In", "2b", 0, 0, 0.5]], "relaxed_in": "r²SCAN", "starting_structure": "a calculated one from the Alexandria database"}, "values": {"filled_shells": {"Ni 3d": {"electrons_per_atom": 9.0, "centre_eV": -1.59, "lower_mark_eV": -3.3, "upper_mark_eV": -0.7}, "Cu 3d": {"electrons_per_atom": 9.7, "centre_eV": -2.98, "lower_mark_eV": -4.0, "upper_mark_eV": -1.4}, "In 5s": {"electrons_per_atom": 1.3, "centre_eV": -6.69, "lower_mark_eV": -9.0, "upper_mark_eV": -2.4}, "In 5p": {"electrons_per_atom": 2.6, "centre_eV": -3.85, "lower_mark_eV": -6.9, "upper_mark_eV": -1.2}}, "states_at_the_fermi_level_per_eV_per_atom": 0.33, "mean_states_per_eV_per_atom_in_ranges_from_the_fermi_level": {"−1.5 to 0 eV": 1.74, "−0.3 to 0 eV": 0.4, "0 to 0.3 eV": 0.33, "0 to 1.5 eV": 0.36}, "shares_at_the_fermi_level_percent": {"Ni 3d": 56, "In 5p": 19, "Cu 3d": 8, "In 5s": 4, "the rest": 13}, "states_at_the_fermi_level_per_eV_per_atom_of_its_element": {"Ni 3d": 0.37, "Cu 3d": 0.11, "In 5s": 0.048, "In 5p": 0.25}}, "ground_state": {"method": "r²SCAN", "program": "our DFT code", "energy_above_hull_meV_per_atom": 46, "magnetic_order": "none"}, "notes_on_the_results": {"notes": ["Within 1.5 eV of the Fermi level the density of states, per eV and atom and averaged over about 0.1 eV, is highest (3.41) at −0.90 eV. It stays above half of that from −2.12 to −0.68 eV, which reaches beyond those 1.5 eV. Within 1.5 eV of the Fermi level it is lowest (0.27) at the upper end of that range.", "The remaining notes are on the crystal's structure and ground state.", "Learned potentials relaxed some other structures of this formula and put them higher, and DFT didn't calculate them, so one may still be lower."]}, "run_times": {"this_property": ["Our DFT code, r²SCAN single point with density of states (4 atoms, 11×11×11 k-mesh, 19×19×19 k-mesh for the density of states): 27 s on 4 vCPUs (AMD EPYC)."]}}